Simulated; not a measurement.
{"formula": "Sr2NiZnGa2", "space_group": "Ibam", "property": "orbital make-up of the electronic states", "method": {"name": "r²SCAN, with Löwdin's projections of the states", "program": "our DFT code", "known_error": "In our tests on 61 crystals, our DFT code and VASP agreed within 0.05 eV on a centre and 1 point on a share nine times in ten, but another choice of orbitals often changes a share by 10 to 60% of itself, and typically moves a centre by 0.1 eV, or by 0.3 for an early metal's d and 0.7 for a metal's p."}, "notes": ["Our DFT code projects the states on free atoms' orbitals, made orthogonal by Löwdin's method, and our own script averages over energy, so counts and shares are approximate.", "A shell's centre is the mean energy of the middle 80% of its filled states, over all its element's atoms, and its marks are the means around their 10% and 90% points. Its count includes its share of the bonds, so a formally empty shell has one too.", "In our tests against measurement (in arXiv:1505.05245 and arXiv:2007.11150), r²SCAN put the d states of Zn and Cd 1.6 to 3.2 eV too high.", "Energies are from the Fermi level, and states are counted down to −12 eV, or −17 for Zn 3d, Ga 4s and Ga 4p. A shell may have gaps between its marks, so its centre is a mean and needn't be a level. Weight in a distant band can pull a mark far out, and the centre too.", "Densities of states are of both spins, and are converged to about 5%, except beside narrow peaks and in dips. Those at the Fermi level are averaged over about 0.1 eV, so beside a steep edge they take in its tail.", "The rest of the states lies in shells that aren't named, such as most elements' outer s, or in no orbital, as between the atoms. Most metals' empty p shells aren't projected on, so their neighbours' counts and shares take in part of that weight.", "The empty d shell of Sr is projected on for the shares, and not for the counts.", "The d shell of Sr is wide enough to take in part of the neighbours' states, so its weight at the Fermi level can be too high."], "structure": {"cell": {"a": 6.189, "b": 14.712, "c": 6.191}, "sites": [["Sr", "8j", 0.2427, 0.3403, 0], ["Ni", "4a", 0, 0, 0.25], ["Zn", "4b", 0.5, 0, 0.25], ["Ga", "8j", 0.2264, 0.0862, 0]], "relaxed_in": "r²SCAN", "starting_structure": "a calculated one from the Alexandria database"}, "values": {"filled_shells": {"Ni 3d": {"electrons_per_atom": 8.9, "centre_eV": -1.63, "lower_mark_eV": -2.6, "upper_mark_eV": -0.7}, "Zn 3d": {"electrons_per_atom": 10.0, "centre_eV": -7.44, "lower_mark_eV": -7.8, "upper_mark_eV": -7.1}, "Ga 4s": {"electrons_per_atom": 1.6, "centre_eV": -6.21, "lower_mark_eV": -8.1, "upper_mark_eV": -2.6}, "Ga 4p": {"electrons_per_atom": 3.1, "centre_eV": -1.92, "lower_mark_eV": -4.6, "upper_mark_eV": -0.3}}, "states_at_the_fermi_level_per_eV_per_atom": 0.63, "mean_states_per_eV_per_atom_in_ranges_from_the_fermi_level": {"−1.5 to 0 eV": 0.79, "−0.3 to 0 eV": 0.79, "0 to 0.3 eV": 0.5, "0 to 1.5 eV": 0.53}, "shares_at_the_fermi_level_percent": {"Ga 4p": 35, "Sr 4d": 32, "Ni 3d": 22, "Ga 4s": 2, "the rest": 9}, "states_at_the_fermi_level_per_eV_per_atom_of_its_element": {"Sr 4d": 0.6, "Ni 3d": 0.81, "Zn 3d": 0.014, "Ga 4s": 0.03, "Ga 4p": 0.66}}, "ground_state": {"method": "r²SCAN", "program": "our DFT code", "energy_above_hull_meV_per_atom": 63, "magnetic_order": "none"}, "notes_on_the_results": {"notes": ["Within 1.5 eV of the Fermi level the density of states, per eV and atom and averaged over about 0.1 eV, is highest (1.75) at the lower end of that range. Within 1.5 eV of the Fermi level it is lowest (0.42) at +0.95 eV."]}, "run_times": {"this_property": ["Our DFT code, r²SCAN single point with density of states, 2 runs (12 atoms, 6×6×6 k-mesh, 12×12×12 k-mesh for the density of states): 44 to 54 s each on 16 vCPUs (AMD EPYC).", "Of these, the runs added for the analysis of the shells (methods run: r²SCAN) used 12 vCPU-minutes.", "Of these, the runs added for the analysis of the Fermi level (methods run: r²SCAN) used 14 vCPU-minutes.", "A calculation may also rest on runs that weren't added for it."]}}